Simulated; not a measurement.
{"formula": "HgCr2S4", "space_group": "Fd-3m", "property": "the electronic and static permittivities, Born charges and optical vibrations at Γ", "method": {"name": "the dielectric response, starting from the crystal as relaxed in r²SCAN0", "program": "our DFT code", "run_in": "r²SCAN, with HSE06's ε∞", "as_run": ["A magnet's response isn't set up here in r²SCAN0, so the crystal was relaxed again in r²SCAN. Its cell is then 0.6% larger, and its gap on the k-mesh is 0.42 eV."], "in_general": "Perturbation theory gives the electronic permittivity and, except in most magnets, the Born charges. Where it can't take the ground state's functional, another stands in. Harmonic vibrations give the ions' part. Against measurements, r²SCAN's electronic permittivity was typically 5% off (HSE06's 2%), at worst 31% high or 66% low, and the top frequency 3%. Across 120 crystals, r²SCAN's static permittivity was typically 4% off below 20, and 21% above. Our DFT code gives the electrons' response and force constants. A repeat uses VASP. Our own scripts take slopes where runs give only forces or Berry phases, impose symmetry and sum rules, find the modes, and apply Gonze and Lee's formulas.", "caveats": ["Our DFT code calculated the vibrations at Γ and the Born charges in r²SCAN, from the forces and the Berry phases with atoms moved, for the relaxed crystal, in its magnetic order. Perturbation theory here doesn't take that functional with spin, so the electronic permittivity is HSE06's, on the same structure. In our tests HSE06's electronic permittivity was 5% below the measured one in MnO, and 7 to 25% below PBEsol+U's in four oxides."]}, "notes": ["A magnet's response isn't set up here in r²SCAN0, so the crystal was relaxed again in r²SCAN. Its cell is then 0.6% larger, and its gap on the k-mesh is 0.42 eV.", "Our DFT code calculated the vibrations at Γ and the Born charges in r²SCAN, from the forces and the Berry phases with atoms moved, for the relaxed crystal, in its magnetic order. Perturbation theory here doesn't take that functional with spin, so the electronic permittivity is HSE06's, on the same structure. In our tests HSE06's electronic permittivity was 5% below the measured one in MnO, and 7 to 25% below PBEsol+U's in four oxides."], "structure": {"origin_choice": 2, "cell": {"a": 10.275}, "sites": [["Hg", "8a", 0.125, 0.125, 0.125], ["Cr", "16d", 0.5, 0.5, 0.5], ["S", "32e", 0.2653, 0.2653, 0.2653]], "relaxed_in": "r²SCAN0", "starting_structure": "a calculated one from the Materials Project"}, "values": {"electronic_permittivity": "8.37 (in HSE06, on the structure from r²SCAN)", "static_permittivity": 12.6, "refractive_index": "2.893 (in HSE06, on the structure from r²SCAN)", "birefringence": "0 (in HSE06, on the structure from r²SCAN)", "lowest_optical_vibration_at_Γ_in_cm⁻¹": "64 (in r²SCAN)", "highest_vibration_at_Γ_without_the_longitudinal_shift_in_cm⁻¹": "382 (in r²SCAN)", "highest_vibration_at_Γ_with_the_longitudinal_shift_in_cm⁻¹": 382}, "notes_on_the_results": {"notes": ["Electronic permittivity ε∞, with the ions held: 8.37. Well below the gap and above the vibrations, the mean gives a refractive index of 2.893.", "Born charges in e, as means over directions: Hg +2.69, Cr +2.26 (principal values +1.57, +1.57 and +3.63), S −1.80.", "Static permittivity, with the ions free and the cell held: 12.6. Of the 4.20 that the ions add to the mean, 1.88 comes from the vibration at 73 cm⁻¹ (kinetic energy 47% Hg, 27% S and 26% Cr), 1.66 from that at 318 cm⁻¹ (51% Cr and 49% S) and 0.40 from that at 358 cm⁻¹ (64% S and 36% Cr). The polar vibrations' mean frequency, weighted by what each adds and taken over inverse squares, is 106 cm⁻¹.", "Optical vibrations at Γ, without the longitudinal shift, in cm⁻¹: 64 (×3), 73* (×3), 132 (×3), 207 (×2), 234* (×3), 234 (×3), 252 (×2), 267 (×3), 293 (×2), 296 (×3), 303, 318* (×3), 331 (×3), 358* (×3), 375, 382. Those marked * are infrared-active. The lowest one's kinetic energy is 97% Hg, and the highest one's 100% S. With the field that a long polar wave brings, the polar vibrations reach 376 cm⁻¹ at most, so the highest frequency is still the 382 of one that isn't polar.", "For comparison, the crystal was relaxed again and calculated wholly in PBEsol, with a U of 2.8 eV on Cr. Its volume there is 1.6% smaller. That gives a mean electronic permittivity of 11.28 and a static one of 14.5, with the lowest vibration at 65 cm⁻¹."]}, "run_times": {"this_calculation": ["Our DFT code, r²SCAN relaxation (14 atoms, 4×4×4 k-mesh, spin-polarised, 5 steps): 18 s on 16 vCPUs (Intel Xeon).", "Our DFT code, r²SCAN single point, 2 runs (14 atoms, spin-polarised): 15 s (5×5×5 k-mesh) and 21 s (6×6×6 k-mesh) on 4 vCPUs (Intel Xeon).", "Our DFT code, r²SCAN single point with band energies (14 atoms, 5×5×5 k-mesh, bands at 33 k-points, spin-polarised): 7 s on 16 vCPUs (AMD EPYC).", "Our DFT code, r²SCAN single point with band energies (14 atoms, 5×5×5 k-mesh, bands at 11 k-points, spin-polarised): 19 s on 4 vCPUs (Intel Xeon).", "Our DFT code, r²SCAN finite-difference Γ-point phonons with their ground state (14 atoms, 5×5×5 k-mesh, spin-polarised): 83 s on 16 vCPUs (Intel Xeon).", "Our DFT code, r²SCAN single point with Berry-phase polarisation (14 atoms, 5×5×5 k-mesh, spin-polarised): 70 s on 4 vCPUs (Intel Xeon).", "Our DFT code, r²SCAN single point with Berry-phase polarisation, 4 runs (14 atoms, 5×5×5 k-mesh, spin-polarised): 41 to 55 s each on 16 vCPUs (AMD EPYC), summing to 3.0 min.", "Our DFT code, HSE06 single point (14 atoms, 3×3×3 k-mesh, spin-polarised): 26 s on 16 vCPUs (Intel Xeon).", "Our DFT code, HSE06 DFPT permittivity and Born charges with their ground state (14 atoms, 3×3×3 k-mesh, 6×6×6 k-mesh for the field's response in a reduced basis, 2×2×2 k-mesh for the exact exchange in that response, spin-polarised): 5.7 min on 32 vCPUs (AMD EPYC).", "Our DFT code, PBEsol+U single point, 14 runs (14 atoms, spin-polarised): from 8 s (3×3×3 k-mesh, light settings) to 29 s (4×4×4 k-mesh) on 4 vCPUs (Intel Xeon), summing to 4.2 min.", "Our DFT code, PBEsol+U search for the lowest filling of the orbitals, 2 runs (14 atoms, 2×2×2 k-mesh, spin-polarised, light settings): 5 to 9 s each on 4 vCPUs (Intel Xeon).", "Our DFT code, PBEsol+U relaxation (14 atoms, 4×4×4 k-mesh, spin-polarised, 5 steps): 17 s on 4 vCPUs (Intel Xeon).", "Our DFT code, PBEsol+U single point with band energies, 2 runs (14 atoms, 5×5×5 k-mesh, spin-polarised): 13 s (bands at 2 k-points) and 25 s (bands at 33 k-points) on 4 vCPUs (Intel Xeon).", "Our DFT code, PBEsol+U DFPT Γ-point phonons, permittivity and Born charges with their ground state (14 atoms, 5×5×5 k-mesh, 10×10×10 k-mesh for the field's response in a reduced basis, spin-polarised): 4.1 min on 16 vCPUs (AMD EPYC).", "Our DFT code, PBEsol+U DFPT permittivity and Born charges with their ground state (14 atoms, 8×8×8 k-mesh, 12×12×12 k-mesh for the field's response in a reduced basis, spin-polarised): 2.3 min on 32 vCPUs (AMD EPYC).", "Together these used 7.3 vCPU-hours."]}}